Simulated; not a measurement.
{"formula": "CrFe2Pt", "space_group": "I4/mmm", "property": "magnetocrystalline anisotropy and orbital moments", "method": {"name": "r²SCAN with spin–orbit coupling, in the projected form, by second variation, summed by tetrahedra", "program": "dft", "known_error": "On 20 ferromagnetic metals in our tests, given their measured structures and orders, it had the measured easy direction for 16 and the anisotropy constant within a factor of two for 10, but another order can reverse its sign. r²SCAN has no unique form for spins that can tilt. On 60 random magnets with small cells, in the DFT code but with smearing, older PAW data and coarser k-meshes, the spin–orbit part in its multicollinear form, which we trust less, differed from the projected form's by a median of 21%, and had the other sign for 6. In the projected form, second variation came within 10% of self-consistent runs for 56 of the 58 of those that had both."}, "notes": ["In the calculated order, spins are parallel out to 2.63 Å, and opposed in all of the Cr–Fe pairs at 2.68 Å and in none of the Cr–Cr pairs at 3.71 Å. The real crystal's pattern can be another.", "The anisotropy field is 2K/M, the magnetic hardness is √(K/μ₀M²), and the bound on the energy product is for a coercivity as large as that field.", "With so heavy an element, second variation can be a third off a self-consistent result.", "The anisotropy is for 0 K, and includes the dipolar energy. We haven't tested the orbital moments against measurements.", "The remaining notes are on the crystal's structure and ground state.", "r²SCAN puts the magnetic metals Cr, Fe and Co too low in energy beside many of their compounds, so one that has been made can seem unstable, most of all where that element is among its competing phases.", "r²SCAN can give a metal moments that are too large, or that the real one lacks, and can choose the wrong order."], "caution": "The crystal's structure or ground state is in some doubt; see the notes after the results.", "values": {"anisotropy_constant_MJ_per_m3": 5.19, "anisotropy_energy_meV_per_magnetic_atom": 0.57, "easy_axis": "c", "direction_is_clear_of_the_k_point_error": true, "anisotropy_field_T": 24, "magnetic_hardness_parameter": 4.69, "bound_on_the_energy_product_kJ_per_m3": 59, "spin_magnetisation_T": 0.55, "orbital_moments_μB": {"spins along c": {"Cr": 0.028, "Fe": 0.06, "Pt": 0.065}, "spins along a": {"Cr": -0.001, "Fe": 0.063, "Pt": 0.06}}}, "structure": {"cell": {"a": 3.713, "c": 7.711}, "sites": [["Cr", "2a", 0, 0, 0], ["Fe", "4d", 0, 0.5, 0.25], ["Pt", "2b", 0, 0, 0.5]], "relaxed_in": "r²SCAN", "starting_structure": "a calculated one from the Alexandria database"}, "ground_state": {"method": "r²SCAN", "program": "dft", "energy_above_hull_meV_per_atom": 41, "magnetic_order": "ferrimagnetic"}, "notes_on_the_results": {"notes": ["Spin–orbit coupling is added to the collinear state by second variation. In r²SCAN the spin moments within atomic spheres are Cr −3.12, Fe 2.97, Pt 0.16 μB. The magnetic atoms are taken to be those of Cr and Fe.", "The easy axis is c. Spins at right angles to it, along a, cost 0.57 meV per magnetic atom more, so K = 5.19 MJ/m³, to within about 0.31 from the k-points and how they are summed.", "In meV per magnetic atom, the energy along a less that along c is made of +0.65 from spin–orbit coupling in second variation with smearing, +0.01 from removing the smearing and −0.09 from the dipolar fields between the atoms (without a sample's shape). Half the change in each element's spin–orbit energy is Cr −0.03, Fe +0.15, Pt +0.61. That splits what two elements cause together equally between them, and would add up to the first part if second order were exact.", "Orbital moments are means over a site's atoms, projected on orthogonalised (Löwdin) atomic orbitals, in second variation, and positive where parallel to the atom's spin.", "The dipolar part is summed over the spin density of the run without spin–orbit coupling. It leaves out each atom's field on itself, taking an atom to be all the points that lie nearest to it.", "In its projected form, r²SCAN sees the spin density only along the direction that is being tested, so a tilt of the spins away from that direction has no exchange field.", "The finest k-mesh has 6,912 points. The directions' energies are summed on it by tetrahedra, which have no smearing but converge more slowly with the k-mesh. The density, the spin and orbital moments and the elements' shares have a Gaussian smearing of 0.1 eV. The PAW data and the cutoff, of 627 eV, are the defaults of the DFT code.", "The remaining notes are on the crystal's structure and ground state.", "Another structure of this formula, one from Alexandria in space group P4/mmm, lies 13 meV per atom below the crystal."]}, "run_times": {"this_property": ["r²SCAN single point (4 atoms, 864 k-points, spin-polarised): 11 s on 4 vCPUs (Intel Xeon).", "NumPy and SciPy, dipolar sum over the spin density: 2 s on 4 vCPUs (Intel Xeon).", "r²SCAN single point with force-theorem magnetic anisotropy, continued from the converged state (4 atoms, 864 k-points, 6,912-point k-mesh for the non-self-consistent bands, spin-polarised): 88 s on 4 vCPUs (Intel Xeon).", "Together these used 6.7 vCPU-minutes."]}}